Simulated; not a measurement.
{"formula": "Ca3ZnO4", "space_group": "P4/mmm", "property": "surface energy and band edges", "of": {"face": "(2 1 0)", "terminations": ["Ca2O2, with CaZnO2 at 0.75 Å beneath it as cut", "CaZnO2, with Ca2O2 at 0.75 Å beneath it as cut"]}, "method": {"name": "r²SCAN on a slab, with HSE06 for the band edges that are marked so", "program": "dft", "known_error": "In our tests on ten faces, ionisation energies were on average 0.4 eV off in HSE06 and 0.8 in r²SCAN, and up to 1.1 and 1.7 too low (MgO), and seven faces' affinities 0.3 and 0.4 eV off on average, and up to 0.9 and 1.2; the surface energy is untested."}, "notes": ["The band edges are the crystal's own, and leave out the face's states in the gap, which either side may hold.", "The cut breaks 17.4 Ca–O (2.36 Å) and 5.8 Zn–O (2.36 Å) bonds per nm², for the two new faces together.", "The slab's two sides differ, so its energy and stress are their means, and any pair of numbers is in the order of the terminations.", "The slab is bare and stoichiometric. A learned potential (PET-OMat) chose its cut and starting positions, from which r²SCAN relaxed it, with its middle held. A reconstruction may have been missed.", "The remaining notes are on the crystal's structure and ground state.", "The gap in r²SCAN is typically 20 to 30% too narrow, by our tests."], "caution": "Some of these results are doubtful; see the notes after them.", "structure": {"cell": {"a": 3.335, "c": 9.232}, "sites": [["Ca", "1a", 0, 0, 0], ["Ca", "2h", 0.5, 0.5, 0.263], ["Zn", "1b", 0, 0, 0.5], ["O", "1c", 0.5, 0.5, 0], ["O", "1d", 0.5, 0.5, 0.5], ["O", "2g", 0, 0, 0.2666]], "relaxed_in": "r²SCAN", "starting_structure": "a calculated one from the Alexandria database", "slab": {"atoms": 88, "thickness_A": 16.4, "surface_cell": {"a": 7.46, "b": 9.23, "gamma": 90.0}}}, "values": {"mean_surface_energy_J_per_m2": 0.93, "ionisation_energy_eV": [3.56, 4.23], "electron_affinity_eV": [0.56, 1.23], "ionisation_energy_hse06_eV": [4.17, 4.85], "electron_affinity_hse06_eV": [0.2, 0.87], "filled_surface_states_above_valence_top_eV": 0.18, "empty_surface_states_below_conduction_bottom_eV": 0.47, "mean_tensile_surface_stress_averaged_over_directions_N_per_m": 0.3, "outer_atoms_move_out_from_slab_middle_A": [{"Ca": 0.02, "O": {"least": -0.17, "greatest": 0.0}}, {"Ca": 0.04, "Zn": -0.1, "O": -0.01}]}, "ground_state": {"method": "r²SCAN", "program": "dft", "energy_above_hull_meV_per_atom": 84, "magnetic_order": "none"}, "notes_on_the_results": {"notes": ["Relaxed in a learned potential, the crystal itself gains a little by distorting, which may have lowered this surface energy by up to 0.09 J/m².", "The lowest of the face's empty states lies only 1.03 eV under the lower of the two vacuum levels. If it's on that side, it may reach well outside the face.", "The surface stress isn't converged with thickness: a thinner slab gives 0.9 N/m."]}, "run_times": {"this_property": ["The learned potential PET-OMat, first guess at the structure, which DFT may not use (8 atoms): 14 s on 4 vCPUs (AMD EPYC).", "The learned potential PET-OMat, screening and relaxations of candidate slabs, 4 runs (at most 128 atoms): from 47 s (1 face) to 4.5 min (14 faces) on 16 vCPUs, summing to 7.9 min.", "r²SCAN single point, 11 runs (cell with vacuum): from 13 s (40 atoms, 10 k-points) to 64 s (128 atoms, 10 k-points) on 16 vCPUs (AMD EPYC), summing to 6.9 min.", "r²SCAN single point, 7 runs: from 8 s (8 atoms, 165 k-points) to 54 s (40 atoms, 9 k-points, cell with vacuum) on 4 vCPUs (AMD EPYC), summing to 3.0 min.", "r²SCAN relaxation in a fixed cell, 8 runs (cell with vacuum): from 24 s (40 atoms, 8 k-points, 5 steps) to 93 s (88 atoms, 6 k-points, 9 steps) on 16 vCPUs (AMD EPYC), summing to 5.7 min.", "r²SCAN single point with band energies, 4 runs (cell with vacuum): from 47 s (64 atoms, 10 k-points, bands at 18 k-points) to 2.4 min (128 atoms, 10 k-points, bands at 13 k-points) on 16 vCPUs (AMD EPYC), summing to 6.0 min.", "r²SCAN single point with band energies, 2 runs (8 atoms, bands at 1 k-point): 5 s (50 k-points) and 6 s (72 k-points) on 4 vCPUs (AMD EPYC).", "HSE06 single point with band energies (8 atoms, 50 k-points, bands at 3 k-points): 7 s on 16 vCPUs (AMD EPYC).", "HSE06 single point, 4 runs (cell with vacuum): from 54 s (40 atoms, 6 k-points) to 2.0 min (80 atoms, 3 k-points) on 16 vCPUs (AMD EPYC), summing to 5.0 min.", "Together these used 8.6 vCPU-hours.", "These runs were for 4 cuts of its faces together."]}}